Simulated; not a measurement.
{"compound": "Cu4(hmds)2(C7H16N3)2", "formula": "C26H68Cu4N8Si4", "g_per_mol": 859.4, "ligands_with_charges_guessed_from_their_bond_lengths": {"hmds": "C[Si](C)(C)[N-][Si](C)(C)C, bound by 1 N to 2 metal atoms", "C7H16N3": "CCN(CC)C(=[N-])N(C)C, bound by 1 N to 2 metal atoms"}, "crystal": "The start is a measured structure (at 100 K, Scott D. Bunge and Jennifer L. Steele, 2009, doi:10.1021/ic802291u; COD 4301739). As it's used here, it's in Pc and is made of molecules, with 2 C26H68Cu4N8Si4 in a primitive cell.", "method": "Plane-wave PAW DFT in VASP 6.6.1, at 520 eV, without spin–orbit coupling. rev-vdW-DF2 relaxed the crystal, with its cell and in its starting symmetry unless a mode at Γ proved clearly unstable, and the free molecule. r²SCAN-D4, r²SCAN+rVV10 and, in all but the dearest crystals, PBE0-D4 are single points on those structures. The compound is taken to stay this crystal and to evaporate whole: melting, other crystal forms, the loss of a ligand and decomposition weren't calculated, so a value doesn't show that it can be sublimed. Each molecule is in a cube that keeps it over 9 Å from its images, with a dipole correction. The crystal's k-mesh is 2×2×1 for its energies, in a primitive cell of 8.8×13.7×17.3 Å, and repeats over at least 10.5 Å for its relaxation. PBE0's exact exchange is cut off at 7 Å in both phases. No larger or smaller molecule was tried in the vapour. Its vibrations weren't calculated, so it has no vapour pressure, and the crystal's stability is untested.", "known_errors": ["In a check against measurements, rev-vdW-DF2 met our marks for enthalpies and temperatures, but missed our mark for changes between like compounds. They're mostly halides, carbonyls, cyclopentadienyls and β-diketonates, with no amide or alkoxide. Some vibrations, single points and gases' shapes were redone after its first scores.", "On 69 measured crystals the enthalpy's mean error was 13% in rev-vdW-DF2, 13% in r²SCAN-D4, 19% in r²SCAN+rVV10 and 11% in PBE0-D4, with biases of +8%, +3%, +17% and +3%. Part of that is the measurements', as two of one compound differ by 13% on average, in the 39 that have several. In rev-vdW-DF2 the change between 92 like pairs was off by 14 kJ/mol (81% of its mean size), with the right sign in 40 of the 53 changes of 10 kJ/mol or more.", "On 29, the kelvins at which a measured pressure is reached were off by 8%, 12%, 8% and 12%, in that order of methods, and the pressures by a mean 1.0, 1.6, 1.0 and 1.7 powers of ten. For the 16 metal-organics, hypothetical packings included, log10 of the calculated pressure over the measured one averaged +1.2, +1.9, +0.1 and +2.4, and 9 M(acac)3's entropies of sublimation were 12 to 20% too high, which r²SCAN+rVV10's high enthalpies offset.", "Hypothetical packings were off by 24% in 25 enthalpies and 15% in 6 temperatures, in rev-vdW-DF2. The worst temperature, ZrBr4's, was off by -44%.", "A second DFT program, our DFT code, repeated 44 early crystals' static energies on the same structures. It differed by a mean 1.5% in r²SCAN+rVV10, but was always lower in rev-vdW-DF2: by 4 to 7% for compounds with carbon, and by up to 18% for halides.", "In small crystals, 680 eV (six tested) or finer grids (five) moved the static energies by 0.6% at most. Another 3 Å on the least vacuum and the mesh's least repeat (eleven) moved them by up to 0.3%, or 2% in SbI3. A larger cell for the vibrations moved six crystals' entropies by up to 1.6%, and their lowest optical modes by up to 7%, but in 39 whose first cell had forces of over 0.04 eV/Å it moved the entropy by up to 6%, and in 17 of those a low mode by 10 to 58%. ", "For a random 30 early molecules of over 35 atoms, a longer search of the gas's shapes, from another seed, gained at most 0.6 kJ/mol (0.3% of the static energy). "], "spin": {"net_unpaired_electrons": "0", "about": "No other spin of the crystal's own molecule was calculated."}, "sublimation": [{"change": "Cu4(hmds)2(C7H16N3)2, crystal → Cu4(hmds)2(C7H16N3)2, gas", "static_energy_kJ_per_mol": {"rev-vdW-DF2": 191.0, "r²SCAN-D4": 172.0, "r²SCAN+rVV10": 198.1, "PBE0-D4": 164.8, "range": "33.3 kJ/mol, 18% of their mean size"}, "enthalpy_at_298_K_kJ_per_mol_guessed_as_2RT_less": {"rev-vdW-DF2": 186.1, "r²SCAN-D4": 167.0, "r²SCAN+rVV10": 193.2, "PBE0-D4": 159.8, "range": "33.4 kJ/mol, 19% of their mean size"}}], "parts_of_the_first_static_energy_kJ_per_mol": {"parting_the_rigid_molecules_in_rev-vdW-DF2": 208.7, "their_relaxing_in_the_gas_in_rev-vdW-DF2": -17.7, "the_D4_term_of_r²SCAN-D4": 130.4, "the_D4_term_of_PBE0-D4": 202.1}, "in_rev-vdW-DF2": {"mean_bonds_Å": {"measured": {"Cu–N": 1.883, "Cu to Cu (bridged, and perhaps no bond)": 2.717}, "relaxed_crystal": {"Cu–N": 1.872, "Cu to Cu (bridged, and perhaps no bond)": 2.683}, "gas": {"Cu–N": 1.873, "Cu to Cu (bridged, and perhaps no bond)": 2.682}}, "crystal": {"density_g_per_cm3": 1.386, "short_contacts_between_molecules_Å": {"H···H": 2.05, "C···H": 2.79, "N···H": 2.85}, "space_group": "Pc", "hall_symbol": "P -2yc", "cell_Å_and_degrees": [13.701, 8.846, 19.979, 90.0, 121.758, 90.0], "fractional_sites": "Cu 0.6054 0.6045 0.0444; Cu 0.3948 0.7183 0.9554; Cu 0.6738 0.7555 0.9590; Cu 0.4628 0.8674 0.8683; Si 0.7822 0.4566 0.0178; Si 0.8363 0.7293 0.1336; Si 0.2329 0.7140 0.7870; Si 0.2774 0.0160 0.8806; N 0.5065 0.4063 0.1384; N 0.5601 0.0089 0.7562; N 0.3417 0.5550 0.0875; N 0.7507 0.9829 0.8590; N 0.4691 0.5930 0.0416; N 0.6010 0.8838 0.8736; N 0.7457 0.6239 0.0477; N 0.3213 0.8408 0.8635; C 0.4406 0.5229 0.0856; C 0.6349 0.9539 0.8324; C 0.5473 0.4305 0.2214; C 0.5905 0.3289 0.1276; C 0.4407 0.9631 0.7138; C 0.5768 0.1595 0.7338; C 0.1773 0.3863 0.9959; C 0.2092 0.7486 0.0866; C 0.8451 0.7907 0.8184; C 0.9455 0.0564 0.9680; C 0.2677 0.4281 0.0810; C 0.2842 0.6991 0.0550; C 0.7940 0.9494 0.8072; C 0.8342 0.9725 0.9434; C 0.8517 0.3151 0.1007; C 0.6506 0.3662 0.9327; C 0.8859 0.4986 0.9851; C 0.8554 0.6388 0.2256; C 0.9834 0.7550 0.1488; C 0.7728 0.9226 0.1255; C 0.3247 0.5607 0.7828; C 0.1259 0.6179 0.8050; C 0.1535 0.8137 0.6887; C 0.1269 0.0044 0.8615; C 0.2808 0.1688 0.8163; C 0.3780 0.0753 0.9858; H 0.4825 0.4926 0.2268; H 0.6282 0.4973 0.2508; H 0.5649 0.3219 0.2527; H 0.6724 0.3926 0.1529; H 0.5565 0.3106 0.0647; H 0.6089 0.2180 0.1573; H 0.4330 0.8440 0.7257; H 0.4052 0.9770 0.6501; H 0.3885 0.0317 0.7301; H 0.6645 0.1988 0.7751; H 0.5161 0.2407 0.7350; H 0.5612 0.1595 0.6736; H 0.2180 0.3621 0.9620; H 0.1137 0.4770 0.9654; H 0.1303 0.2844 0.9950; H 0.2573 0.7448 0.1515; H 0.1318 0.6781 0.0642; H 0.1801 0.8658 0.0681; H 0.9223 0.7749 0.8775; H 0.8701 0.7707 0.7750; H 0.7821 0.7036 0.8098; H 0.9277 0.1726 0.9447; H 0.9987 0.0627 0.0327; H 0.9966 0.0001 0.9474; H 0.2256 0.4564 0.1136; H 0.3239 0.3307 0.1108; H 0.3523 0.7831 0.0710; H 0.2322 0.6970 0.9895; H 0.7222 0.9621 0.7462; H 0.8584 0.0353 0.8164; H 0.8535 0.8529 0.9633; H 0.7933 0.0217 0.9734; H 0.7928 0.2797 0.1196; H 0.9301 0.3601 0.1524; H 0.8766 0.2128 0.0815; H 0.6054 0.4446 0.8825; H 0.5889 0.3303 0.9493; H 0.6749 0.2648 0.9124; H 0.8484 0.5792 0.9356; H 0.9074 0.3946 0.9651; H 0.9669 0.5475 0.0330; H 0.8819 0.5194 0.2321; H 0.7747 0.6438 0.2253; H 0.9220 0.6998 0.2784; H 0.9793 0.8107 0.0980; H 0.0296 0.6471 0.1591; H 0.0359 0.8262 0.2011; H 0.6900 0.9142 0.1222; H 0.7569 0.9838 0.0726; H 0.8316 0.9919 0.1773; H 0.3752 0.5028 0.8400; H 0.3857 0.6075 0.7682; H 0.2716 0.4748 0.7382; H 0.0627 0.6961 0.8042; H 0.1711 0.5609 0.8628; H 0.0784 0.5301 0.7601; H 0.2136 0.8705 0.6758; H 0.0933 0.8997 0.6861; H 0.1028 0.7318 0.6410; H 0.1021 0.1145 0.8742; H 0.1213 0.9185 0.8994; H 0.0627 0.9753 0.7998; H 0.2342 0.1362 0.7537; H 0.3702 0.1953 0.8344; H 0.2414 0.2737 0.8213; H 0.4681 0.0633 0.0020; H 0.3641 0.1945 0.9949; H 0.3668 0.0059 0.0271"}, "gas": {"Cu4(hmds)2(C7H16N3)2": {"search": "The learned potential OrbMol-v2 relaxed 56 shaken starts, with any groups turned, and no other isomer tried. DFT relaxed the shape that it has in the crystal's start, and the potential's lowest. The second ended lower, by 7.4 kJ/mol.", "ligand_atoms_at_bonding_distance": "Cu has 2 N (×4)", "dipole_D": 0.12, "structure_Å": "Cu -1.390 1.178 0.482; Cu -0.374 0.290 -1.850; Cu 0.341 -0.323 1.851; Cu 1.170 -1.399 -0.476; Si -2.203 0.156 3.242; Si -0.207 2.526 2.785; Si 0.077 -2.289 -3.185; Si 2.452 -0.274 -2.845; N -3.705 2.723 -1.379; N 2.772 -3.660 1.404; N -2.286 2.766 -3.223; N 2.859 -2.192 3.208; N -1.694 1.458 -1.315; N 1.499 -1.654 1.320; N -0.950 0.993 2.324; N 0.934 -1.009 -2.323; C -2.501 2.260 -1.933; C 2.320 -2.442 1.938; C -3.991 4.153 -1.384; C -4.269 2.020 -0.247; C 2.041 -4.255 0.306; C 4.203 -3.940 1.378; C -3.547 1.360 -4.866; C 0.000 3.706 -3.081; C 1.502 -3.412 4.920; C 3.787 0.093 2.980; C -3.385 2.727 -4.198; C -0.937 2.726 -3.780; C 2.849 -3.264 4.212; C 2.829 -0.828 3.729; C -3.550 1.339 3.833; C -2.997 -1.177 2.174; C -1.488 -0.690 4.768; C -1.404 3.972 2.587; C 0.367 2.492 4.583; C 1.275 2.883 1.681; C -0.812 -1.617 -4.707; C 1.249 -3.647 -3.771; C -1.224 -3.058 -2.061; C 2.367 0.252 -4.656; C 3.907 -1.461 -2.654; C 2.833 1.238 -1.791; H -3.433 4.641 -2.191; H -3.693 4.618 -0.421; H -5.069 4.334 -1.529; H -3.782 2.294 0.713; H -4.160 0.937 -0.387; H -5.340 2.270 -0.174; H 0.961 -4.145 0.473; H 2.293 -5.327 0.255; H 2.287 -3.793 -0.673; H 4.710 -3.360 2.157; H 4.641 -3.667 0.396; H 4.391 -5.014 1.547; H -3.753 0.587 -4.109; H -2.639 1.068 -5.415; H -4.386 1.376 -5.579; H 0.070 3.477 -2.007; H -0.368 4.738 -3.192; H 1.012 3.648 -3.511; H 1.221 -2.491 5.453; H 1.540 -4.231 5.656; H 0.709 -3.640 4.190; H 3.529 0.133 1.911; H 3.737 1.116 3.384; H 4.823 -0.269 3.073; H -3.192 3.506 -4.955; H -4.317 2.996 -3.686; H -0.516 1.698 -3.732; H -1.022 2.985 -4.847; H 3.109 -4.209 3.718; H 3.648 -3.049 4.943; H 3.117 -0.883 4.791; H 1.798 -0.411 3.697; H -4.006 1.900 3.002; H -3.166 2.069 4.563; H -4.350 0.767 4.331; H -2.240 -1.882 1.792; H -3.521 -0.750 1.303; H -3.732 -1.753 2.762; H -0.781 -1.484 4.478; H -2.293 -1.157 5.362; H -0.953 0.015 5.423; H -1.706 4.083 1.532; H -0.915 4.912 2.896; H -2.317 3.855 3.189; H 1.055 1.652 4.775; H -0.478 2.402 5.285; H 0.900 3.426 4.827; H 0.970 2.965 0.624; H 2.040 2.094 1.743; H 1.747 3.838 1.972; H -1.291 -2.439 -5.266; H -0.126 -1.097 -5.394; H -1.599 -0.905 -4.414; H 1.834 -4.079 -2.944; H 1.958 -3.281 -4.531; H 0.667 -4.462 -4.232; H -1.921 -2.293 -1.681; H -0.772 -3.557 -1.188; H -1.812 -3.809 -2.614; H 3.293 0.780 -4.939; H 1.521 0.931 -4.844; H 2.262 -0.612 -5.332; H 3.777 -2.391 -3.228; H 4.047 -1.735 -1.595; H 4.836 -0.979 -3.001; H 2.944 0.962 -0.729; H 3.778 1.704 -2.120; H 2.039 1.999 -1.852"}}}, "run_times": ["r²SCAN single point on a molecule, to choose its spin, in VASP (110 atoms): 158 s on 32 vCPUs (Intel Xeon).", "rev-vdW-DF2 relaxation of a crystal and its cell in VASP (220 atoms): 1,841 s on 32 vCPUs (AMD EPYC).", "single points on a crystal, up to r²SCAN+rVV10, in VASP (220 atoms): 959 s on 32 vCPUs (Intel Xeon).", "single points on a crystal, up to PBE0, in VASP (220 atoms): 6,709 s on 32 vCPUs (AMD EPYC).", "rev-vdW-DF2 single point on a molecule in its crystal's shape, in VASP (110 atoms): 288 s on 32 vCPUs (AMD EPYC).", "a search of a molecule's shapes, with the learned potential OrbMol-v2 (110 atoms): 536 s on 8 vCPUs (Intel Xeon).", "rev-vdW-DF2 relaxation of a molecule in VASP, 2 runs (110 atoms): 1,643 to 2,203 s each on 32 vCPUs (AMD EPYC).", "single points on a molecule, up to r²SCAN+rVV10, in VASP (110 atoms): 1,401 s on 32 vCPUs (AMD EPYC).", "single points on a molecule, up to PBE0, in VASP (110 atoms): 1,085 s on 32 vCPUs (AMD EPYC)."]}